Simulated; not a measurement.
{"formula": "SrMgSi", "space_group": "Pnma", "property": "electric field gradients and quadrupole couplings", "method": {"name": "r²SCAN", "program": "dft", "known_error": "In our tests on 74 crystals, 83 quadrupole couplings of various elements lay typically 10% from the measured ones, and within 25% four times in five, though small ones can be far off."}, "notes": ["The gradients are for atoms at rest. Vzz is the tensor's principal value of largest size. A coupling is the size of eQVzz/h, for the isotope's tabulated quadrupole moment Q (Stone, IAEA, INDC(NDS)-0833, 2021).", "The remaining notes are on the crystal's structure and ground state.", "A real form can lie above another if it is made at high pressure or temperature. DFT can also misrank two forms, as r²SCAN puts rutile above anatase, and hcp Co above bcc."], "caution": "The crystal's structure or ground state is in some doubt; see the notes after the results.", "values": {"sites": {"Sr": {"Vzz_1e21_V_per_m2": 3.59, "asymmetry": 0.18, "isotope": "87Sr", "quadrupole_coupling_size_MHz": 26.5, "highest_NQR_line_MHz": 4.4}, "Mg": {"Vzz_1e21_V_per_m2": 0.71, "asymmetry": 0.07, "Vzz_axis": "at 74° to its shortest bond (to Si)", "isotope": "25Mg", "quadrupole_coupling_size_MHz": 3.41, "highest_NQR_line_MHz": 1.02}, "Si": {"Vzz_1e21_V_per_m2": 2.1, "asymmetry": 0.4}}}, "structure": {"cell": {"a": 7.819, "b": 4.595, "c": 8.478}, "sites": [["Sr", "4c", 0.0144, 0.25, 0.184], ["Mg", "4c", 0.1426, 0.25, 0.5644], ["Si", "4c", 0.2822, 0.25, 0.8919]], "relaxed_in": "r²SCAN", "starting_structure": "a calculated one from the Materials Project"}, "ground_state": {"method": "r²SCAN", "program": "dft", "energy_above_hull_meV_per_atom": 12, "magnetic_order": "none"}, "notes_on_the_results": {"notes": ["The remaining notes are on the crystal's structure and ground state.", "The crystal lies 12 meV per atom above another structure of this formula, one built by analogy with a form of BaMgSi, in space group P4/nmm.", "In r²SCAN, a gap as narrow as this crystal's is often half the real one, or less."]}, "run_times": {"this_property": ["r²SCAN single point with electric field gradients (12 atoms, 128 k-points): 8 s on 4 vCPUs (AMD EPYC)."]}}